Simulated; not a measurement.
{"formula": "TaMo4", "space_group": "I4/mmm", "property": "optical response and colour of a metal", "method": {"name": "r²SCAN", "program": "dft", "known_error": "In our tests on 21 metals, its reflectance near 633 nm missed the measured one by 4 percentage points in the median, but by 19 to 28 in copper, TiN and AuAl₂, and in an earlier test by 38 in VN."}, "notes": ["The spectrum is that of independent particles, without local fields or spin–orbit coupling. The free electrons' damping isn't calculated, but taken as 0.1 eV. The transitions between bands are smeared by 0.1 eV, and their lifetimes, which would smooth peaks and dips, are left out.", "A reflectance is a flat surface's at normal incidence, and the colour is that of its mirror reflection in daylight. They and ε are means over polarisations. The film is free-standing and has that mean ε, and the sunlight is AM1.5G. The sphere is far smaller than the wavelength, and a value for a range is a mean over photon energy.", "The lowest plasmon is taken as the first energy at which ε₁ rises through zero with an ε₂ under 2, or under 5 if that zero is sharp. The strongest peak of energy loss can lie far higher. Over 8 eV ε₁ often grazes zero, so the plasmon can be many eV wide, and another zero could have counted. Its energy hasn't been tested against measurement."], "structure": {"cell": {"a": 3.172, "c": 15.969}, "sites": [["Ta", "2a", 0, 0, 0], ["Mo", "4e", 0, 0, 0.1994], ["Mo", "4e", 0, 0, 0.3963]], "relaxed_in": "r²SCAN", "starting_structure": "a calculated one from the Alexandria database"}, "values": {"unscreened_plasma_energy_of_free_electrons_eV": 6.54, "least_unscreened_plasma_energy_over_polarisations_eV": 6.2, "polarisation_of_plasmon_and_onset": "none, as they are those of the mean ε", "lowest_plasmon_eV": 10.96, "interband_onset_eV": null, "reflectance_percent": {"450 nm": 58, "550 nm": 59, "633 nm": 61, "650 nm": 62}, "permittivity_at_633_nm": {"ε1": -1.4, "ε2": 30}, "interband_ε2": {"0.5 eV": 51, "0.75 eV": 79, "1 eV": 36, "1.25 eV": 34, "1.5 eV": 36, "2 eV": 30, "3 eV": 23, "5 eV": 20}, "plasmonic_quality_−ε1/ε2_at_633_nm": 0.05, "colour_CIELAB": {"L*": 82, "a*": 0, "b*": 1, "C*": 2}, "sunlight_absorbed_by_an_opaque_piece_percent": 35, "daylight_through_a_10_nm_film_percent": 14, "width_of_hyperbolic_range_eV": 0.0, "absorption_of_a_small_sphere_in_water_um2_per_um3": {"400 to 700 nm": 9.7, "700 to 1350 nm": 3.7}, "mean_interband_ε2_from_800_to_2500_nm": 48}, "ground_state": {"method": "r²SCAN", "program": "dft", "energy_above_hull_meV_per_atom": 0, "magnetic_order": "none"}, "notes_on_the_results": {"notes": ["The free electrons' plasma energy is 6.54 eV (6.7 across c and 6.2 along c). The mean ε₁ first rises through zero at 2.16 eV, but with an ε₂ of 29 that is too damped to count as a plasmon. The lowest zero that is sharp, or has little loss, is the plasmon at 10.96 eV.", "Up to 8 eV, the mean ε₂ of the transitions between bands has a local peak of 87 at 0.7 eV. It is already over 1 at 0.3 eV, the lowest energy that is looked at, so no onset is given. A clear window, in which it stays under 1 just above the plasmon, is looked for only where the plasmon lies under 5 eV.", "The absorption of a small sphere of it in water has no strong, clear peak between 0.5 and 5 eV, but rises to 24 μm² per μm³ by 5 eV. The sphere's plasmon needs ε₁ near −3.5 and a small ε₂.", "From 2.52 eV to 3.19 eV, ε₁ is negative for one polarisation and positive for another, and that is the widest of several such stretches. But to count as hyperbolic it has to be larger in size than ε₂ in both, and no such range is 0.05 eV wide. Within that stretch it comes nearest at 2.63 eV, where ε is −0.76 + 27i across c and 0.66 + 25i along c."]}, "run_times": {"this_property": ["r²SCAN single point with independent-particle optics (5 atoms, 800 k-points, 50 empty bands, k·p interpolation between the k-points): 5.7 min on 4 vCPUs (AMD EPYC)."]}}